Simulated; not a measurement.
{"formula": "Mn4Pd5Ag", "space_group": "Pmmm", "property": "relaxed structure and formation energy", "method": {"name": "r²SCAN", "program": "dft", "known_error": "On magnetic metals in our tests, it missed measured formation enthalpies by 0.08 eV per atom and volumes by 2% on average. Its competing phases and elements may have used any of our builds. Put on one zero, their energies agreed within 0.13 meV per atom in nine of ten, but about one magnetic run in fifty ended in another state."}, "notes": ["A learned potential took the relaxation's first steps, and DFT finished it. No distortion of lower symmetry was looked for, except any that an order of spins or orbitals brings, so the crystal may be unstable against one.", "The hull is built from a list of measured and predicted phases of these elements, in the same method. Most of those were relaxed by a learned potential and then loosely by DFT, which in a few left the potential's cell as it was.", "In our tests the cohesive energies of 22 transition metals missed by 0.4 eV per atom on average, and a compound carries its elements' errors in proportion.", "The states at the Fermi level are averaged over about 0.1 eV.", "A label such as Mn1 counts that element's sites, in the structure's order.", "The formation energy is relative to antiferromagnetic δ-Mn (lower in r²SCAN than its usual form), fcc Pd (ferromagnetic in r²SCAN, unlike the real metal; the moments lower that metal by about 10 meV per Pd atom) and fcc Ag.", "Our list of phases has no other structure of this formula, so none was compared.", "r²SCAN can give a metal moments that are too large, or that the real one lacks, and can choose the wrong order.", "r²SCAN's large moments on Mn made several metals' volumes over 5% too large in our tests."], "caution": "Some of these results are doubtful; see the notes after them.", "values": {"formation_energy_eV_per_atom": -0.466, "energy_above_hull_meV_per_atom": 5, "cohesive_energy_eV_per_atom": 4.09, "band_gap_eV": 0.0, "states_at_fermi_level_per_eV_per_atom": 0.16, "unenhanced_sommerfeld_coefficient_mJ_per_K2_per_mol_of_atoms": 0.38, "density_g_per_cm3": 9.51, "volume_Å3_per_atom": 15.02, "magnetic_order": "antiferromagnetic", "kind_of_order_is_decided_in_this_method": true, "net_moment_μB_per_formula_unit": 0.0, "dimensions_of_bonding": 3, "is_polar": false, "nearest_neighbours_Å": {"Mn–Pd": 2.67, "Pd–Ag": 2.8}, "neighbours": {"Mn1": "8 Pd (4 at 2.70 and 4 at 2.72 Å) and 4 Mn (3 at 2.87 and 1 at 2.89 Å) [cuboctahedron]", "Mn2": "8 Pd (4 at 2.67 and 4 at 2.74 Å), 3 Mn (2 at 2.87 and 1 at 2.89 Å) and 1 Ag at 2.93 Å [cuboctahedron]", "Pd1": "8 Mn at 2.72 Å and 4 Pd (2 at 2.84 and 2 at 2.87 Å) [cuboctahedron]", "Pd2": "8 Mn (4 at 2.70 and 4 at 2.74 Å) and 4 Pd (1 at 2.82, 1 at 2.84 and 2 at 2.87 Å) [cuboctahedron]", "Pd3": "4 Mn at 2.67 Å, 4 Ag at 2.80 Å and 4 Pd (1 at 2.82, 2 at 2.87 and 1 at 3.18 Å)", "Ag": "8 Pd at 2.80 Å, 2 Ag at 2.87 Å and 2 Mn at 2.93 Å [cuboctahedron]"}, "lowest_mixture_of_other_formulas": [{"formula": "Mn7Pd9", "space_group": "I4/mmm", "share_of_atoms": 0.8, "formation_energy_eV_per_atom": -0.521, "structure_is_from": "the Materials Project"}, {"formula": "MnPd", "space_group": "P4/mmm", "share_of_atoms": 0.1, "formation_energy_eV_per_atom": -0.544, "structure_is_from": "the Materials Project"}, {"formula": "Ag", "share_of_atoms": 0.1}], "energy_above_that_mixture_meV_per_atom": 5}, "structure": {"cell": {"a": 2.872, "b": 3.606, "c": 14.501}, "sites": [["Mn", "2q", 0, 0, 0.099], ["Mn", "2q", 0, 0, 0.2979], ["Pd", "1f", 0.5, 0.5, 0], ["Pd", "2t", 0.5, 0.5, 0.1959], ["Pd", "2t", 0.5, 0.5, 0.3903], ["Ag", "1c", 0, 0, 0.5]], "relaxed_in": "r²SCAN", "before_relaxation": {"source": "a calculated one from the Alexandria database", "space_group": "P4/mmm", "cell": {"a": 3.195, "c": 15.161}, "sites": [["Mn", "2g", 0, 0, 0.099], ["Mn", "2g", 0, 0, 0.2978], ["Pd", "1c", 0.5, 0.5, 0], ["Pd", "2h", 0.5, 0.5, 0.1963], ["Pd", "2h", 0.5, 0.5, 0.3887], ["Ag", "1b", 0, 0, 0.5]]}}, "notes_on_the_results": {"notes": ["The crystal's relaxation began in space group P4/mmm with 10 atoms in the primitive cell, and didn't keep that symmetry.", "Against the structure on which the magnetic orders were first compared, the lowest one's relaxation strains the crystal by up to 12.7%.", "Its electrons could fill whole bands, but these overlap the next by at least 1.53 eV."]}, "run_times": {"relaxation_and_ground_state": ["The learned potential PET-OMat, first guess at the structure, which DFT may not use (10 atoms): 9 s on 4 vCPUs (AMD EPYC).", "r²SCAN single point, 14 runs (spin-polarised): from 11 s (10 atoms, 64 k-points) to 24 s (10 atoms, 576 k-points) on 4 vCPUs, summing to 3.8 min.", "r²SCAN single point, 27 runs (20 atoms, spin-polarised): from 8 s to 73 s (both of those: 128 k-points, light settings) on 16 vCPUs, summing to 11 min.", "r²SCAN relaxation, 9 runs (spin-polarised): from 21 s (10 atoms, 288 k-points, 6 steps) to 1.9 min (20 atoms, 120 k-points, 5 steps) on 16 vCPUs (Intel Xeon), summing to 10 min.", "r²SCAN single point with band energies (20 atoms, 280 k-points, bands at 150 k-points, spin-polarised): 86 s on 16 vCPUs (Intel Xeon).", "Together these used 6.2 vCPU-hours."]}}